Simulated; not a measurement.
{"formula": "Ba2Ni2Ga3", "space_group": "C2/m", "property": "optical response and colour of a metal", "method": {"name": "r²SCAN", "program": "dft", "known_error": "In our tests on 21 metals, its reflectance near 633 nm missed the measured one by 4 percentage points in the median, but by 19 to 28 in copper, TiN and AuAl₂, and in an earlier test by 38 in VN."}, "notes": ["The spectrum is that of independent particles, without local fields or spin–orbit coupling. The free electrons' damping isn't calculated, but taken as 0.1 eV. The transitions between bands are smeared by 0.1 eV, and their lifetimes, which would smooth peaks and dips, are left out.", "A reflectance is a flat surface's at normal incidence, and the colour is that of its mirror reflection in daylight. They and ε are means over polarisations. The film is free-standing and has that mean ε, and the sunlight is AM1.5G. The sphere is far smaller than the wavelength, and a value for a range is a mean over photon energy.", "The lowest plasmon is taken as the first energy at which ε₁ rises through zero with an ε₂ under 2, or under 5 if that zero is sharp. The strongest peak of energy loss can lie far higher. Over 8 eV ε₁ often grazes zero, so the plasmon can be many eV wide, and another zero could have counted. Its energy hasn't been tested against measurement."], "values": {"unscreened_plasma_energy_of_free_electrons_eV": 3.3, "least_unscreened_plasma_energy_over_polarisations_eV": 2.75, "polarisation_of_plasmon_and_onset": "in the direction in which the crystal conducts best", "lowest_plasmon_eV": 11.05, "interband_onset_eV": null, "reflectance_percent": {"450 nm": 44, "550 nm": 51, "633 nm": 51, "650 nm": 51}, "permittivity_at_633_nm": {"ε1": -0.13, "ε2": 16}, "interband_ε2": {"0.5 eV": 61, "0.75 eV": 37, "1 eV": 24, "1.25 eV": 19, "1.5 eV": 20, "2 eV": 16, "3 eV": 11, "5 eV": 6.6}, "plasmonic_quality_−ε1/ε2_at_633_nm": 0.01, "colour_CIELAB": {"L*": 76, "a*": -3, "b*": 5, "C*": 6}, "sunlight_absorbed_by_an_opaque_piece_percent": 45, "daylight_through_a_10_nm_film_percent": 29, "width_of_hyperbolic_range_eV": 0.0, "absorption_of_a_small_sphere_in_water_um2_per_um3": {"400 to 700 nm": 20, "700 to 1350 nm": 6.9}, "mean_interband_ε2_from_800_to_2500_nm": 29}, "structure": {"cell": {"a": 11.832, "b": 4.044, "c": 7.751, "beta": 124.85}, "sites": [["Ba", "4i", 0.3654, 0, 0.2412], ["Ni", "4i", 0.3854, 0, 0.8003], ["Ga", "2a", 0, 0, 0], ["Ga", "4i", 0.1635, 0, 0.4342]], "relaxed_in": "r²SCAN", "starting_structure": "a calculated one from the Alexandria database"}, "ground_state": {"method": "r²SCAN", "program": "dft", "energy_above_hull_meV_per_atom": 68, "magnetic_order": "none"}, "notes_on_the_results": {"notes": ["The free electrons' plasma energy is 3.30 eV (4.0 along b, 3.0 at 11° from c and 2.7 at 24° from a). The plasmon is given for light polarised in the direction in which the crystal conducts best. With the transitions between bands, the lowest plasmon lies at 11.05 eV, where that polarisation's ε₁ rises through zero and ε₂, with the free electrons' part, is 0.70.", "For light polarised in the direction in which the crystal conducts best, the ε₂ of the transitions between bands is already over 1 at 0.3 eV, the lowest energy that is looked at, so no onset is given. A clear window, in which it stays under 1 just above the plasmon, is looked for only where the plasmon lies under 5 eV.", "At 633 nm, by axis, ε is −4.8 + 16i along b, 1.5 + 15i along c and 2.9 + 17i perpendicular to the bc plane. Depending on the polarisation, the reflectance runs from 44 to 57%, a contrast of 13 points.", "The absorption of a small sphere of it in water has no strong, clear peak between 0.5 and 5 eV, but rises to 71 μm² per μm³ by 5 eV. The sphere's plasmon needs ε₁ near −3.5 and a small ε₂.", "From 2.57 eV to 5.93 eV, ε₁ is negative for one polarisation and positive for another, and that is the widest of several such stretches. But to count as hyperbolic it has to be larger in size than ε₂ in both, and no such range is 0.05 eV wide. Within that stretch it comes nearest at 4.32 eV, where ε is −2.5 + 6.0i along b and 2.2 + 6.4i at 14° from a."]}, "run_times": {"this_property": ["r²SCAN single point with independent-particle optics (7 atoms, 432 k-points, 216-point k-mesh for the optics, 113 bands, k·p interpolation between the k-points): 81 s on 4 vCPUs (AMD EPYC)."]}}